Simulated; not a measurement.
{"formula": "Ca8In2SiN4", "space_group": "Ibam", "property": "band gap", "method": {"name": "HSE06, without phonons or spin–orbit coupling, but for the values that name the coupling", "program": "dft", "known_error": "In our tests on 27 semiconductors to which it gave under 1 eV, HSE06 missed the measured gap by 0.2 eV on average."}, "notes": ["HSE06's band edges were sought on its k-mesh, at points where the ground state's bands lie at or near their edges, and where its own levels pointed to a narrower gap. So a place that symmetry doesn't fix is usually taken from those bands, and is only rough.", "Coordinates of k are in the reciprocal axes of the conventional cell."], "values": {"band_gap_eV": 0.44, "gap_type": "indirect", "valence_top_at": "zone-boundary point k = (0, 1, 0)", "conduction_bottom_at": "near k = (0, 0.58, 0)", "least_direct_gap_eV": 0.48, "least_direct_gap_at": "zone-boundary point k = (0, 1, 0)", "band_gap_with_spin_orbit_eV": 0.42}, "structure": {"cell": {"a": 9.662, "b": 12.889, "c": 10.876}, "sites": [["Ca", "8f", 0.3051, 0, 0.25], ["Ca", "8g", 0, 0.2275, 0.25], ["Ca", "8j", 0.1073, 0.0759, 0], ["Ca", "8j", 0.2167, 0.8316, 0], ["In", "8j", 0.0493, 0.6143, 0], ["Si", "4a", 0, 0, 0.25], ["N", "16k", 0.1017, 0.0765, 0.3482]], "relaxed_in": "r²SCAN", "starting_structure": "a calculated one from the Open Quantum Materials Database"}, "ground_state": {"method": "r²SCAN", "program": "dft", "energy_above_hull_meV_per_atom": 0, "band_gap_eV": 0.28, "magnetic_order": "none"}, "notes_on_the_results": {"notes": ["At their nearest, the two edges' k-points lie 0.20 Å⁻¹ apart.", "The gap with spin–orbit coupling is HSE06's, less the 0.02 eV that the coupling takes from the gap in r²SCAN on this structure."]}, "run_times": {"this_property": ["HSE06 single point with band energies, 2 runs (30 atoms, 3×3×3 k-mesh): 50 s (bands at 4 k-points) and 76 s (bands at 9 k-points) on 32 vCPUs (Intel Xeon).", "r²SCAN+SOC single point with band energies (30 atoms, 3×3×3 k-mesh, with a search for the band edges over many further k-points): 61 s on 16 vCPUs (Intel Xeon).", "Together these used 83 vCPU-minutes.", "Of these, the runs added for a study of the band edges with spin–orbit coupling (methods run: r²SCAN+SOC) used 16 vCPU-minutes.", "A calculation may also rest on runs that weren't added for it."]}}